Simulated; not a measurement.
{"formula": "Sr2ZnAsP", "space_group": "Cmc2_1", "property": "band gap", "method": {"name": "HSE06, without phonons or spin–orbit coupling, but for the values that name the coupling", "program": "dft", "known_error": "In our tests on 150 semiconductors to which it gave 1 to 4 eV, HSE06 missed the measured gap by 0.3 eV on average, and was up to about 1 eV too narrow in ionic ones."}, "caution": "The crystal's structure or ground state is in some doubt; see the notes after the results.", "structure": {"cell": {"a": 4.272, "b": 16.475, "c": 7.34}, "sites": [["Sr", "4a", 0, 0.0316, 0], ["Sr", "4a", 0, 0.2026, 0.3164], ["Zn", "4a", 0, 0.4063, 0.1376], ["As", "4a", 0, 0.1667, 0.7267], ["P", "4a", 0, 0.4394, 0.7967]], "relaxed_in": "r²SCAN+rVV10", "starting_structure": "a calculated one from the Open Quantum Materials Database"}, "values": {"band_gap_eV": 1.46, "gap_type": "direct", "valence_top_at": "Γ", "conduction_bottom_at": "Γ", "least_direct_gap_eV": 1.46, "band_gap_with_spin_orbit_eV": 1.44}, "ground_state": {"method": "r²SCAN+rVV10", "program": "dft", "energy_above_hull_meV_per_atom": 9, "band_gap_eV": 1.09, "magnetic_order": "none"}, "notes_on_the_results": {"notes": ["The gap with spin–orbit coupling is HSE06's, less the 0.02 eV that the coupling takes from the gap in r²SCAN on this structure.", "The remaining notes are on the crystal's structure and ground state.", "Another structure of this formula, one from OQMD in space group Cmc2_1 too but with its atoms arranged differently, lies 9 meV per atom below the crystal."]}, "run_times": {"this_property": ["HSE06 single point (10 atoms, 80 k-points): 23 s on 16 vCPUs (AMD EPYC).", "r²SCAN single point, 2 runs (10 atoms): 12 s (40 k-points) and 18 s (160 k-points) on 4 vCPUs (AMD EPYC).", "r²SCAN single point with band energies, 2 runs (10 atoms, 40 k-points): 11 s (bands at 8 k-points) and 24 s (bands at 66 k-points) on 4 vCPUs (AMD EPYC).", "r²SCAN+SOC single point with band energies (10 atoms, 40 k-points, with a search for the band edges over many further k-points): 41 s on 16 vCPUs (AMD EPYC).", "Together these used 21 vCPU-minutes.", "Of these, the runs added for a study of the band edges with spin–orbit coupling (methods run: r²SCAN, r²SCAN+SOC) used 15 vCPU-minutes.", "A calculation may also rest on runs that weren't added for it."]}}